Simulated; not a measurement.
{"step": "Hf(HN(CH3)2)Cp(NH)* → HfCp(NH)* + HN(CH3)2*", "abbreviations": {"Cp": "cyclopentadienyl, C5H5"}, "face": "HfN(100)", "about": "Part of a network of reactions for the thermal atomic layer deposition of HfN on itself. The slab was cut from the crystal at rev-vdW-DF2's lattice (a = 4.529 Å), and is 6.9 Å thick, with its lowest 50% of atoms held and Hf and N outermost. In rev-vdW-DF2 it had the lowest surface energy of 6 endings with the film's own formula, of 6 low-index faces that aren't polar, each in its smallest cell. In rev-vdW-DF2's tests of this slab with Cl, CO and an adatom, a finer k-mesh than the energies' moved an energy of adsorption by up to 0.02 eV (1.1%), a wider cell (where the site was the same) by 0.01 eV (0.6%), and more held layers by 0.07 eV (3.0%), where the percentages are of those energies' mean size. Its low work function can bring the program's warning of density in the vacuum, but 7.5 Å more vacuum moved the energies of NH₃, NH₂ and Br by at most 0.001 eV (0.1% of their binding). Vibrations are taken on a rigid slab, so by the reduced mass the stretch of a bond to one of its N, other than H's, can be a quarter or more too low.", "method": "Plane-wave PAW DFT in our DFT code. rev-vdW-DF2 made the structures and vibrations, from starts that learned potentials proposed, and r²SCAN+rVV10, optB88-vdW and RPBE are single points on those structures. optB88-vdW is close kin to rev-vdW-DF2, so their agreement shows little, and RPBE has no dispersion, so it binds large fragments too weakly. A star marks what is adsorbed. Each fragment is alone in its cell on a clean face, where a film that grows is crowded and rough. Energies are electronic, with no zero-point energy unless they say so. The slab is Hf60N60, with its lowest 60 atoms held, in a cell of 1.54 nm² by 25 Å, with a dipole correction. Its k-mesh is 2×2 shifted for structures and 3×3 shifted for energies, which are extrapolated from a Gaussian smearing of 0.2 eV. Each energy had a search for lower electronic states. rev-vdW-DF2's also tested for a magnet, and the other methods have spin only where it found one. Wavenumbers are with the slab held still, so by the reduced mass the stretch of a bond to one of its atoms is too low, by up to about half where that atom is much the lighter. Reactants and products are each at their lowest found, and apart, from runs that aren't among those timed here. Atoms count as bonded within 1.22 times the sum of their covalent radii plus 0.1 Å, and hollows of different stacking aren't told apart.", "search": "The learned potential PET-MAD began 18 scans and 40 guesses with the bonds half made, and refined the lowest, which it also tried at 24 other places. Another learned potential climbed from 32 copies of the lowest tops. DFT tried 3 of the lowest paths, and a lower one may exist. Moves between sites and conformers are taken to be faster than the step. One calculator jumped between all these structures, which is the likely cause of any warning on its trajectory's energy.", "known_errors": ["Against 15 barriers of small molecules on Ru, Rh, Ir and NiAl, derived from measurements (three are those of functionals that match molecular beams, one of them RPBE), the mean absolute error was 0.41 eV (46% of the mean size) in rev-vdW-DF2, 0.50 (55%) in r²SCAN+rVV10, 0.35 (39%) in optB88-vdW and 0.16 (18%) in RPBE. On average rev-vdW-DF2 put the 7 from the gas 0.56 eV (77%) too low, the 5 splittings on the surface 0.29 eV (31%) too low and the 3 recombinations 0.28 eV (22%) too high. In rev-vdW-DF2, 29 differences between them of over 0.2 eV (0.87 on average) were 58% off, and 86% had the right sign. So rev-vdW-DF2 missed our pass mark (0.2 eV and 25%, with differences under 50% off and 85% right in sign). RPBE met it. Trends between faces are barely tested. No measured case had a halogen, a precursor or a large ligand, or was on Mo or a silicide.", "In all 26 whole reactions that were checked against tabulated enthalpies (of metal halides, carbonyls and RuO₄), all four methods put the way from the gaseous precursor to the film too far uphill, by a mean 1.6 to 1.9 eV a molecule (47% to 57% of the mean size). Their spread doesn't show this error, and how it's shared among the steps is unknown.", "A random 162 steps were searched again on PET-MAD alone, about three times as hard and from another seed. In rev-vdW-DF2 its top was over 0.1 eV lower (about 14% of a typical barrier) in 24, and that much higher in 11. Only 10 of the lower ones were converged saddles that lead to the products, and those were at most 0.5 eV lower.", "As a test of the program alone, VASP made r²SCAN+rVV10 single points on the same structures for 1099 steps of smaller fragments without spin. Its barriers differed from our DFT code's by a mean 0.004 eV (0.6% of their mean size), and by at most 0.03."], "outcome": "The top is a saddle that was converged on DFT's forces, with a negative curvature along its mode. DFT relaxations from its two sides gave the structures before and after it. Those could stop at 0.05 eV/Å, so either may be a shelf and no true minimum.", "top_above_the_reactants_eV": {"rev-vdW-DF2": 0.15, "r²SCAN+rVV10": 0.07, "optB88-vdW": 0.12, "RPBE": 0.23, "range": "0.16 eV, 112% of their mean size (0.08 eV without RPBE)"}, "reaction_energy_eV": {"rev-vdW-DF2": -0.65, "r²SCAN+rVV10": -0.81, "optB88-vdW": -0.71, "RPBE": -0.63, "range": "0.18 eV, 26% of their mean size (0.16 eV without RPBE)", "signs": "agree"}, "rates": {"about": "By transition-state theory, at kT/h over the highest in free energy of the top and the two sides, with no tunnelling, diffusion or count of equivalent paths. Where two fragments meet, a constant is per site, and is to be multiplied by both coverages. The adsorbate's atoms vibrate harmonically on a rigid slab, with imaginary modes and those under 50 cm⁻¹ raised to that, which understates the entropy of what is loosely bound.", "°C": [200, 300, 400], "forward": {"rev-vdW-DF2_zero_point_change_to_the_top_eV": 0.0, "rev-vdW-DF2_prefactor_over_the_top_at_300_°C_per_s": "3.3e+12", "log10_rate_constant_per_s": {"rev-vdW-DF2": [11.0, 11.3, 11.5], "r²SCAN+rVV10": [11.8, 12.0, 12.1], "optB88-vdW": [11.3, 11.6, 11.7], "RPBE": [10.1, 10.6, 10.9], "range": [1.7, 1.4, 1.2], "range_without_RPBE": [0.8, 0.7, 0.6]}}, "backward": {"rev-vdW-DF2_zero_point_change_to_the_top_eV": 0.01, "rev-vdW-DF2_prefactor_over_the_top_at_300_°C_per_s": "1.4e+12", "log10_rate_constant_per_s": {"rev-vdW-DF2": [3.5, 5.0, 6.1], "r²SCAN+rVV10": [2.7, 4.3, 5.5], "optB88-vdW": [3.3, 4.8, 5.9], "RPBE": [2.9, 4.5, 5.6], "range": [0.8, 0.7, 0.6], "range_without_RPBE": [0.8, 0.7, 0.6]}}}, "in_rev-vdW-DF2": {"apart": {"Hf(HN(CH3)2)Cp(NH)*": "Hf to 4 Hf and 1 N; C to 1 Hf; N to 1 Hf", "HfCp(NH)*": "Hf to 4 Hf and 1 N; C to 1 Hf; N to 1 Hf", "HN(CH3)2*": "N to 1 Hf"}, "along_the_path": {"before": {"eV_against_the_top_on_the_structures_mesh": -0.1, "parting_Hf1–N6_Å": 2.42, "bonded": "Hf to 4 Hf and 1 N; C to 1 Hf; N to 1 Hf"}, "top": {"eV_against_the_top_on_the_structures_mesh": 0.0, "parting_Hf1–N6_Å": 2.85, "bonded": "Hf to 4 Hf and 1 N; N to 1 Hf (×2); H to 1 Hf"}, "after": {"eV_against_the_top_on_the_structures_mesh": -0.25, "parting_Hf1–N6_Å": 3.66, "bonded": "Hf to 4 Hf and 1 N; N to 1 Hf (×2)"}}, "at_the_top": {"bonds_to_the_slab_Å": {"Hf1–N(s)": [2.24], "Hf1–Hf(s)": [3.09, 3.12, 3.26, 3.41], "N6–Hf(s)": [2.65], "H7–Hf(s)": [2.32], "N22–Hf(s)": [2.08]}, "own_bonds_Å": {"C2–N6": 1.49, "N6–C8": 1.49, "Hf1–C12": 2.52, "Hf1–C14": 2.46, "C12–C14": 1.42, "Hf1–C16": 2.44, "C14–C16": 1.43, "Hf1–C18": 2.52, "C16–C18": 1.44, "Hf1–C20": 2.56, "C12–C20": 1.42, "C18–C20": 1.41, "Hf1–N22": 2.03}, "bader_charge_e": -0.31, "bader_charges_e": {"Hf1": 1.59, "C2": 0.28, "N6": -1.06, "C8": 0.29, "C12": -0.16, "C14": -0.14, "C16": -0.23, "C18": -0.16, "C20": -0.16, "N22": -1.42}, "work_function_eV": {"clean": 2.87, "with_it": 2.71}, "d_band_centre_of_the_bonded_atoms_when_clean_eV": 1.44, "largest_move_of_a_slab_atom_Å": 0.25, "wavenumbers_cm-1": "92i 43 66 67 77 83 95 102 126 138 181 196 222 231 264 272 280 293 409 476 503 574 585 593 657 740 751 759 812 826 843 856 865 983 988 990 1040 1041 1049 1056 1100 1100 1187 1236 1316 1326 1358 1368 1386 1404 1406 1414 1422 1429 1439 1444 2900 2901 2983 2994 3007 3032 3038 3065 3115 3123 3134 3144 3430", "structure_Å": "Hf1 0.00 0.00 2.22; C2 -3.24 0.46 3.32; H3 -2.64 0.11 4.17; H4 -3.50 -0.40 2.69; H5 -4.16 0.93 3.71; N6 -2.45 1.43 2.52; H7 -3.17 1.86 1.89; C8 -2.00 2.56 3.36; H9 -1.33 2.19 4.15; H10 -2.86 3.08 3.82; H11 -1.42 3.26 2.74; C12 0.42 -0.39 4.67; H13 0.14 0.35 5.42; C14 1.65 -0.45 3.98; H15 2.48 0.26 4.08; C16 1.64 -1.58 3.10; H17 2.50 -1.99 2.58; C18 0.38 -2.24 3.31; H19 0.06 -3.15 2.80; C20 -0.36 -1.50 4.25; H21 -1.36 -1.75 4.60; N22 0.86 1.84 2.17; H23 1.40 2.26 2.93; Hf(s) -2.15 1.27 -0.11; Hf(s) 1.00 2.07 0.11; Hf(s) -1.37 -1.88 -0.07; Hf(s) 1.80 -1.10 -0.05; N(s) -0.19 0.14 -0.01"}}, "notes": ["Whatever has over nine atoms other than H is in a wider cell than the rest. Each energy is taken against its own cell's clean slab."], "run_times": ["a search for a fragment's poses with the learned potential PET-MAD (143 atoms): 1,080 s on 16 vCPUs (AMD EPYC).", "a search for a step's saddles with the learned potential PET-MAD (143 atoms): 3,383 s on 16 vCPUs (AMD EPYC).", "rev-vdW-DF2 search for a saddle and its ends in our DFT code, with the learned potential PET-MAD choosing the steps, 2 runs (143 atoms): 1,714 to 11,722 s each on 16 vCPUs (AMD EPYC, Intel Xeon).", "rev-vdW-DF2 relaxation of a slab in our DFT code (120 atoms): 125 s on 16 vCPUs (AMD EPYC).", "a run of our DFT code that needed more memory, 5 runs (120 to 143 atoms): 866 to 2,224 s each on 16 vCPUs (AMD EPYC, Intel Xeon).", "rev-vdW-DF2 single point on a slab in our DFT code, with a search for lower electronic states, 2 runs (120 to 143 atoms): 720 to 928 s each on 32 vCPUs (AMD EPYC).", "r²SCAN+rVV10 single point on a slab in our DFT code, with a search for lower electronic states, 2 runs (120 to 143 atoms): 583 to 899 s each on 16 vCPUs (AMD EPYC, Intel Xeon).", "optB88-vdW single point on a slab in our DFT code, with a search for lower electronic states, 2 runs (120 to 143 atoms): 219 to 395 s each on 16 vCPUs (AMD EPYC, Intel Xeon).", "RPBE single point on a slab in our DFT code, with a search for lower electronic states, 2 runs (120 to 143 atoms): 162 to 186 s each on 16 vCPUs (AMD EPYC).", "rev-vdW-DF2 single point on a slab in our DFT code, with a search for lower electronic states (120 atoms): 70 s on 16 vCPUs (AMD EPYC).", "searches for saddles and their ends with a learned potential, and not DFT (143 atoms): 29 s on one shared H100.", "rev-vdW-DF2 force constants of an adsorbate by finite differences in our DFT code, 4 runs (143 atoms): 1,577 to 2,274 s each on 32 vCPUs (AMD EPYC, Intel Xeon)."]}